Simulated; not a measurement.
{"formula": "Sc6BiP2S3", "space_group": "C2/m", "property": "optical response and colour of a metal", "method": {"name": "r²SCAN", "program": "dft", "known_error": "In our tests on 21 metals, its reflectance near 633 nm missed the measured one by 4 percentage points in the median, but by 19 to 28 in copper, TiN and AuAl₂, and in an earlier test by 38 in VN."}, "notes": ["The spectrum is that of independent particles, without local fields or spin–orbit coupling. The free electrons' damping isn't calculated, but taken as 0.1 eV. The transitions between bands are smeared by 0.1 eV, and their lifetimes, which would smooth peaks and dips, are left out.", "A reflectance is a flat surface's at normal incidence, and the colour is that of its mirror reflection in daylight. They and ε are means over polarisations. The film is free-standing and has that mean ε, and the sunlight is AM1.5G. The sphere is far smaller than the wavelength, and a value for a range is a mean over photon energy.", "The lowest plasmon is taken as the first energy at which ε₁ rises through zero with an ε₂ under 2, or under 5 if that zero is sharp. The strongest peak of energy loss can lie far higher. Over 8 eV ε₁ often grazes zero, so the plasmon can be many eV wide, and another zero could have counted. Its energy hasn't been tested against measurement."], "values": {"unscreened_plasma_energy_of_free_electrons_eV": 3.32, "least_unscreened_plasma_energy_over_polarisations_eV": 2.34, "polarisation_of_plasmon_and_onset": "in the direction in which the crystal conducts best", "lowest_plasmon_eV": 18.08, "interband_onset_eV": null, "reflectance_percent": {"450 nm": 34, "550 nm": 33, "633 nm": 32, "650 nm": 31}, "permittivity_at_633_nm": {"ε1": 4.8, "ε2": 7.8}, "interband_ε2": {"0.5 eV": 34, "0.75 eV": 24, "1 eV": 9.1, "1.25 eV": 6.3, "1.5 eV": 6.9, "2 eV": 7.7, "3 eV": 8.9, "5 eV": 7.6}, "colour_CIELAB": {"L*": 64, "a*": 0, "b*": -2, "C*": 2}, "sunlight_absorbed_by_an_opaque_piece_percent": 57, "daylight_through_a_10_nm_film_percent": 46, "width_of_hyperbolic_range_eV": 0.0, "absorption_of_a_small_sphere_in_water_um2_per_um3": {"400 to 700 nm": 15, "700 to 1350 nm": 14}, "mean_interband_ε2_from_800_to_2500_nm": 15}, "structure": {"cell": {"a": 16.592, "b": 3.79, "c": 7.687, "beta": 102.95}, "sites": [["Sc", "4i", 0.171, 0, 0.5782], ["Sc", "4i", 0.177, 0, 0.1046], ["Sc", "4i", 0.4951, 0, 0.7204], ["Bi", "2a", 0, 0, 0], ["P", "4i", 0.3321, 0, 0.6631], ["S", "2c", 0, 0, 0.5], ["S", "4i", 0.3358, 0, 0.167]], "relaxed_in": "r²SCAN", "starting_structure": "a calculated one from the Alexandria database"}, "ground_state": {"method": "r²SCAN", "program": "dft", "energy_above_hull_meV_per_atom": 75, "magnetic_order": "none"}, "notes_on_the_results": {"notes": ["The free electrons' plasma energy is 3.32 eV (4.0 along a, 3.4 along b and 2.3 perpendicular to the ab plane). The plasmon is given for light polarised in the direction in which the crystal conducts best. That polarisation's ε₁ first rises through zero at 1.37 eV, but with an ε₂ of 4.6 that is too damped to count as a plasmon. With such a loss a zero counts only if its width is under a fifth of its energy, and this one's width is 0.42 eV. The lowest zero that is sharp, or has little loss, is the plasmon at 18.08 eV.", "Up to 8 eV, the mean ε₂ of the transitions between bands has a local peak of 9.4 at 2.9 eV. For light polarised in the direction in which the crystal conducts best, the ε₂ of the transitions between bands is already over 1 at 0.3 eV, the lowest energy that is looked at, so no onset is given. A clear window, in which it stays under 1 just above the plasmon, is looked for only where the plasmon lies under 5 eV.", "At 633 nm, by axis, ε is 3.6 + 10i at 10° from c, 4.3 + 6.1i along b and 6.6 + 7.3i nearly perpendicular to the bc plane. Depending on the polarisation, the reflectance runs from 27 to 37%, a contrast of 10 points.", "Between 0.5 and 5 eV, a small sphere of it in water absorbs with its most prominent peak at 1.28 eV, where its cross-section for each volume is 20 μm² per μm³ and ε is −2.3 + 4.7i for the polarisation that absorbs most. By 5 eV that cross-section has risen further, to 43. The sphere's plasmon needs ε₁ near −3.5 and a small ε₂.", "From 5.71 eV to 6.69 eV, ε₁ is negative for one polarisation and positive for another, and that is the widest of several such stretches. But to count as hyperbolic it has to be larger in size than ε₂ in both, and no such range is 0.05 eV wide. Within that stretch it comes nearest at 6.04 eV, where ε is −1.1 + 6.7i along b and 1.1 + 6.4i at 27° from a."]}, "run_times": {"this_property": ["r²SCAN single point with independent-particle optics (12 atoms, 288 k-points, 144-point k-mesh for the optics, 154 bands, k·p interpolation between the k-points): 44 s on 16 vCPUs (AMD EPYC)."]}}